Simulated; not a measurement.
{"formula": "FrHS2O6F2", "space_group": "C2/c", "property": "point defect", "of": {"defect": "F vacancy"}, "method": {"name": "r²SCAN supercell at one k-point, searched from several starting structures in PBEsol, corrected for its size, and set against HSE06's band edges", "program": "VASP 6.6.1, with our DFT code for the band edges and the permittivity, and pydefect 0.10.1 for the correction", "known_error": "Seven anion vacancies' levels were 0.6 eV from measured ones on average; formation energies were 0.5 eV off for Schottky and Frenkel pairs, nearly all in halides, and a like calculation of neutral oxygen vacancies was 0.8 eV off."}, "notes": ["The band edges are HSE06's, by our DFT code, 7.6 eV apart. Aligned by the mean electrostatic potential, HSE06's valence-band top lies 0.84 eV below r²SCAN's, and its conduction-band bottom 0.31 eV above r²SCAN's, whose gap is 6.42 eV with the supercell's settings. These values leave out spin–orbit coupling, which narrows the ground state's gap by 0.02 eV. Unless it is said below, a deep level stays put while those edges move, so its depth changes by that edge's shift.", "Only the nearest neighbours are listed, so longer bonds may be left out.", "The remaining notes are on the crystal's structure and ground state.", "Nearly all the compounds of Fr from which the hull is built are copies of like elements' compounds, so a missing competing phase is likelier than usual.", "The gap in r²SCAN is typically 20 to 30% too narrow, by our tests."], "caution": "Some of these results are doubtful; see the notes after them.", "structure": {"cell": {"a": 13.908, "b": 7.782, "c": 9.627, "beta": 129.74}, "sites": [["Fr", "4e", 0, 0.1163, 0.25], ["H", "4c", 0.25, 0.25, 0], ["S", "8f", 0.1719, 0.3477, 0.7211], ["O", "8f", 0.0781, 0.2177, 0.6483], ["O", "8f", 0.2197, 0.3847, 0.6301], ["O", "8f", 0.227, 0.1649, 0.0797], ["F", "8f", 0.1043, 0.4803, 0.2053]], "relaxed_in": "r²SCAN", "starting_structure": "a guess, made by putting other elements into another crystal's structure, with its cell estimated from like compounds, by learned potentials and a fit to DFT's volumes"}, "values": {"stable_charges": null, "transition_levels": null, "formation_energy_with_fermi_level_at_valence_band_top_eV": null, "formation_energy_with_fermi_level_in_mid_gap_eV": null}, "ground_state": {"method": "r²SCAN", "program": "our DFT code", "energy_above_hull_meV_per_atom": 0, "magnetic_order": "none"}, "notes_on_the_results": {"notes": ["By its imaginary polar vibration the perfect crystal would distort at 0 K, and these numbers are for the undistorted form.", "Charges from +1 to −1 were calculated, in a supercell of 72 atoms whose images lie 9.6 Å apart. There, at one mean-value k-point, away from Γ, VASP relaxed six defect structures with PBEsol, and then, with r²SCAN, the best at each charge that the defect held. A relaxation stops, often at its first step in the second functional, once it is predicted to gain under 4 meV more in the first or 8 meV in the second, and that gain is counted. One that runs out of steps may have up to 50 meV left. The size correction (after Kumagai and Oba) uses a static permittivity taken as 4 to over 200 by axis. In our DFT code's perturbation theory with r²SCAN a polar vibration is imaginary, at 298i cm⁻¹, so the crystal has no static permittivity of its own, and that vibration is taken as real and very soft.", "In our DFT code's perturbation theory with r²SCAN a polar vibration at Γ is imaginary, at 298i cm⁻¹, so the crystal would distort, unless zero-point motion or heat holds it. The numbers below are for its undistorted form, and may include some of that distortion's gain. Any correction for the cell's size uses a stand-in for its permittivity. So they are printed only as calculated, and, whatever is said below, none counts as a value.", "As the Fermi level rises through the gap, the defect's charge goes from +1 to 0, then −1. (+1/0) isn't settled: it comes out 2.53 eV above the valence-band top and 5.03 eV below the conduction-band bottom, but would move towards the trapped hole's level by as much as that one is too deep. The crossing (+1/−1) doesn't depend on that, and lies 3.47 eV above the valence-band top. (0/−1) lies 4.40 eV above the valence-band top and 3.17 eV below the conduction-band bottom: its hole traps itself on and around one S (one with 3 O neighbours). That comes from the closed shell's own orbital, counted from the band edge, which avoids the self-interaction that spreads such a carrier. This level moves with that edge, so HSE06's shift is no part of its depth. In our tests a carrier that spreads this far over its neighbours came out 0.2 to 0.3 eV too deep in a cell of the usual size.", "At a charge of +1, one O atom nearby moves 1.1 Å towards the site, and then has 1 S at 1.51 Å, while 2 other O atoms move 0.7 to 0.8 Å. At a charge of −1, its nearest S (at first 1.59 Å away) moves about 0.45 Å inwards. At a charge of 0 the defect has the trapped hole. 34% of its orbital is on one S, with 64% in all on three O nearby. The S's 3 bonds to O, of 1.48 to 1.68 Å, shorten by between 0.03 and 0.12 Å. The S moves 0.21 Å relative to those neighbours.", "Formation energy: 0.15 eV with the Fermi level in mid-gap (−2.38 eV at the valence-band top and −3.02 eV at the conduction-band bottom), under the conditions of growth that favour the defect most, with a chemical potential, counted from the element at 0 K, of −2.64 eV for F, in equilibrium with elemental S, solid FrSO₃F (structure by analogy), solid Fr(H₂SO₄)(HSO₄) (structure by analogy) and solid FrHS₂O₇ (structure by analogy). Under the conditions that favour it least, it costs 0.58 eV more. Where the energy is below zero, the defect would form until it had moved the Fermi level.", "At a charge of 0 the defect can capture an electron from the conduction-band bottom, which frees 3.17 eV. The atoms then move, by 10.0 amu^½ Å in mass-weighted distance, and give 1.88 eV to phonons, so the emission peaks at 1.29 eV. Of that relaxation, 0.71 eV is the correction for the cell's size, mostly for the ions' polarisation beyond it. The motion and its forces are only those within the cell. By the forces that set off that motion, the phonons' mean energy is 107 meV, and so the Huang–Rhys factor is 18. That makes the band 1.06 eV wide at half its height in the cold, and 1.07 eV at 300 K. The two states' parabolas cross 0.22 eV up, which is the classical barrier to capture without light. Any error in HSE06's gap passes into these energies."]}, "run_times": {"this_property": ["Our DFT code, r²SCAN single point (24 atoms, 3×3×3 k-mesh): 32 s on 4 vCPUs (Intel Xeon).", "Our DFT code, HSE06 single point with band energies (24 atoms, 16 k-points, bands at 2 k-points): 2.5 min on 32 vCPUs (Intel Xeon).", "Our DFT code, r²SCAN single point with band energies (24 atoms, 45 k-points, bands at 4 k-points): 82 s on 4 vCPUs (Intel Xeon).", "Our DFT code, r²SCAN DFPT Γ-point phonons, permittivity and Born charges with their ground state (24 atoms, 3×3×3 k-mesh): 13 min on 16 vCPUs (Intel Xeon).", "pydefect, finite-size charge corrections, 9 runs: 2 to 10 s each on 4 vCPUs, summing to 44 s.", "Its runs, timed or not, include those on the perfect crystal, and any on an element, but not those behind its hull of competing phases."]}}